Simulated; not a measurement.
{"material": "amorphous Hf₅₄Si₂₀Ta₁₄Nb₁₂ oxide", "family": "optical oxide films and glasses", "design": {"base": "Hf", "second": "Nb", "second_percent": 12, "third": "Si", "third_percent": 20, "fourth": "Ta", "fourth_percent": 14}, "nominal_atomic_percent": {"Hf": 17.25, "Nb": 3.83, "O": 68.05, "Si": 6.39, "Ta": 4.47}, "method": "One cell of this glass, which learned potentials quenched from the melt and DFT then relaxed. One cell's values scatter about the glass's. Springs kept the hot anions from pairing. So fast a quench leaves more disorder than a real glass has, and the composition may really crystallise or unmix. VASP then calculated the cells in r²SCAN+rVV10 at one k-point, without spin. A cell counts as relaxed if no force is over 0.15 eV/Å. A learned potential proposes how the ions follow a strain or a field, and directions in which it slides are pinned. That can leave one cell's modulus a fifth too high. The moduli are Voigt's averages, an upper bound. Neighbours are counted within 1.32 times the cation's usual distance to its three nearest anions, and their means are over the cations. The mean bond length averages each kind of bond's median. The formation energy is from the elements' crystals and molecules, whose runs had their own cutoff and k-meshes, with no correction. The electrons' responses are plain r²SCAN's. The spectrum is of independent electrons on a finer mesh, with the empty bands raised by HSE06's shift. Tauc's line is fitted where α is 30,000 to 200,000 per cm, and no gap is given where it ends well below the cells' lowest transitions. The index is at 633 nm, from ε∞ in a finite field, with that spectrum's dispersion.", "check_against_measurements": {"summary": "Against measurements on dense films and bulk glasses of oxides and oxynitrides, this method's mean error, and its root-mean-square error in a change, were: density 1% low and 5% (45 cases); Young's modulus 18% low and 21% (29 cases); index 1% high and 3% (34 cases); dielectric constant κ 3% low and 37% (76 cases); Tauc gap 13% low and 23% (31 cases, and 1 with no value). Over amorphous materials of all sorts, they were 1% high and 2% for 50 bond lengths, and 1% high and 13% for 53 coordination numbers. No formation energy or thermal conductivity was compared.", "properties": {"density": {"bar": "met", "least_change_taken_as_resolved": "12%"}, "Young's modulus": {"bar": "missed, with an error in a change of 21% (23% among films), against a bar of 11% and 64% for predicting no change", "least_change_taken_as_resolved": "26%"}, "refractive index": {"bar": "missed, with an error in a change of 4.1% among films, against a bar of 3.5% and 19% for predicting no change", "least_change_taken_as_resolved": "7%"}, "dielectric constant κ": {"bar": "missed, with an error in a change of 37% (45% among films), against a bar of 15% and 90% for predicting no change", "least_change_taken_as_resolved": "57%"}, "Tauc gap": {"bar": "missed, with an error in a change of 23%, against a bar of 9% and 39% for predicting no change", "least_change_taken_as_resolved": "26%"}, "mean bond length": {"bar": "missed, with an error in a change of 2.7% among films, against a bar of 2% and 22% for predicting no change", "least_change_taken_as_resolved": "4%"}, "mean coordination number": {"bar": "missed, with an error in a change of 13% (15% among films), against a bar of 10% and 69% for predicting no change", "least_change_taken_as_resolved": "17%"}}}, "atoms_in_the_cell": {"Hf": 17, "Nb": 4, "O": 68, "Si": 7, "Ta": 4}, "density_g_per_cm3": 6.384, "youngs_modulus_gpa": 78.862, "mean_coordination": 5.188, "mean_bond_length_angstrom": 1.964, "formation_energy_ev_per_atom": -3.313, "bulk_modulus_gpa": 44.48, "shear_modulus_gpa": 32.736, "failures": [], "structure_from_the_learned_potential": {"cubic_cell_side_angstrom": 11.248, "positions_angstrom": {"Hf": [[7.109, 3.51, 6.876], [7.611, 4.401, 2.951], [9.341, 1.678, 2.096], [0.634, 2.555, 6.96], [4.202, 1.722, 6.321], [4.922, 4.905, 4.65], [3.797, 9.816, 8.319], [1.357, 7.035, 3.431], [7.807, 0.988, 4.932], [6.503, 6.82, 8.566], [1.269, 0.712, 3.981], [7.975, 10.673, 11.071], [4.438, 6.797, 1.954], [1.718, 8.86, 0.225], [9.08, 1.276, 8.014], [7.463, 3.225, 10.717], [8.256, 9.181, 6.293]], "Nb": [[4.053, 3.577, 11.245], [0.424, 10.136, 7.111], [6.038, 10.165, 3.128], [1.256, 1.413, 0.72]], "O": [[0.094, 1.69, 2.309], [8.593, 11.201, 6.545], [6.827, 4.322, 4.921], [5.838, 5.638, 2.992], [11.146, 8.707, 1.063], [2.342, 8.346, 4.713], [4.865, 6.461, 5.925], [5.132, 8.379, 3.555], [7.602, 2.518, 8.665], [3.415, 6.198, 3.715], [8.71, 2.449, 6.216], [7.225, 8.401, 7.655], [8.532, 7.529, 5.213], [9.935, 7.221, 9.594], [6.201, 1.658, 6.158], [4.927, 3.746, 6.871], [5.121, 8.437, 9.232], [3.255, 0.791, 4.762], [1.85, 9.544, 8.196], [0.107, 4.401, 6.81], [9.251, 0.238, 3.557], [6.976, 4.175, 1.129], [3.931, 5.257, 0.811], [7.449, 6.612, 10.262], [10.53, 2.743, 8.607], [1.273, 7.477, 10.169], [4.257, 3.022, 4.328], [9.188, 4.074, 10.398], [1.236, 10.939, 0.143], [4.343, 9.141, 6.519], [8.634, 8.648, 2.826], [0.433, 2.048, 5.114], [7.313, 5.279, 7.664], [2.904, 4.079, 9.692], [9.103, 5.957, 3.209], [0.548, 10.378, 3.011], [11.146, 0.622, 7.629], [4.373, 10.822, 2.492], [7.05, 10.13, 4.826], [9.706, 11.076, 1.05], [5.256, 8.147, 0.732], [0.108, 2.647, 11.025], [8.028, 1.593, 0.427], [5.475, 3.373, 10.126], [8.034, 2.495, 3.432], [6.037, 10.399, 10.619], [0.428, 6.829, 7.743], [0.788, 6.148, 5.077], [10.79, 8.011, 3.675], [2.597, 2.759, 7.212], [8.77, 11.182, 9.366], [4.717, 5.861, 8.724], [7.113, 10.451, 1.772], [2.483, 5.559, 6.954], [4.714, 2.576, 1.586], [9.476, 6.341, 0.737], [10.205, 9.077, 6.895], [6.051, 0.869, 3.683], [1.11, 10.598, 5.541], [2.796, 2.095, 11.195], [2.564, 7.809, 1.734], [2.455, 1.362, 2.384], [3.479, 9.631, 10.553], [8.541, 8.781, 11.192], [0.393, 5.713, 2.204], [0.255, 5.04, 9.714], [9.56, 3.909, 1.968], [4.086, 0.399, 7.796]], "Si": [[8.84, 7.253, 10.795], [9.238, 7.505, 3.807], [0.88, 5.773, 6.606], [10.658, 3.671, 9.943], [5.057, 9.133, 10.728], [10.112, 5.431, 1.897], [0.164, 6.634, 9.339]], "Ta": [[4.296, 1.485, 3.053], [10.212, 9.73, 2.301], [3.613, 4.584, 8.06], [4.083, 7.976, 5.112]]}}, "structure_relaxed_by_dft": {"cubic_cell_side_angstrom": 11.209, "positions_angstrom": {"Hf": [[7.12, 3.518, 6.82], [7.542, 4.379, 2.901], [9.32, 1.713, 2.003], [0.682, 2.539, 6.976], [4.227, 1.706, 6.254], [4.887, 4.857, 4.657], [3.818, 9.796, 8.34], [1.31, 7.105, 3.441], [7.802, 0.989, 4.865], [6.487, 6.824, 8.538], [1.247, 0.659, 3.963], [7.984, 10.69, 10.969], [4.417, 6.803, 1.995], [1.705, 8.84, 0.248], [9.081, 1.272, 7.942], [7.368, 3.221, 10.595], [8.235, 9.168, 6.301]], "Nb": [[4.001, 3.6, 0.001], [0.426, 10.072, 7.113], [6.12, 10.064, 3.054], [1.18, 1.373, 0.729]], "O": [[0.104, 1.699, 2.368], [8.645, 11.169, 6.451], [6.81, 4.29, 4.875], [5.794, 5.598, 2.986], [11.097, 8.669, 1.065], [2.333, 8.35, 4.722], [4.932, 6.417, 5.93], [5.146, 8.322, 3.592], [7.572, 2.48, 8.593], [3.4, 6.195, 3.763], [8.714, 2.451, 6.152], [7.182, 8.457, 7.687], [8.452, 7.488, 5.241], [9.928, 7.228, 9.594], [6.226, 1.649, 6.102], [4.945, 3.73, 6.794], [5.096, 8.365, 9.273], [3.253, 0.734, 4.721], [1.871, 9.529, 8.201], [0.133, 4.379, 6.796], [9.243, 0.219, 3.468], [6.892, 4.125, 1.083], [3.925, 5.275, 0.816], [7.419, 6.663, 10.248], [10.499, 2.732, 8.596], [1.312, 7.424, 10.176], [4.264, 2.954, 4.281], [9.073, 4.12, 10.313], [1.224, 10.887, 0.069], [4.339, 9.053, 6.564], [8.476, 8.614, 2.841], [0.497, 2.015, 5.14], [7.319, 5.267, 7.664], [2.852, 4.132, 9.656], [9.025, 5.938, 3.204], [0.497, 10.308, 2.963], [11.144, 0.62, 7.605], [4.442, 10.702, 2.42], [7.052, 10.095, 4.797], [9.751, 11.104, 0.965], [5.303, 8.185, 0.835], [11.111, 2.592, 11.079], [8.005, 1.601, 0.324], [5.371, 3.342, 10.014], [7.973, 2.456, 3.34], [6.042, 10.378, 10.553], [0.468, 6.794, 7.76], [0.745, 6.196, 5.078], [10.664, 8.016, 3.661], [2.646, 2.738, 7.201], [8.784, 11.078, 9.238], [4.723, 5.837, 8.684], [7.197, 10.535, 1.732], [2.513, 5.542, 6.884], [4.636, 2.521, 1.533], [9.434, 6.339, 0.763], [10.166, 9.003, 6.923], [6.029, 0.803, 3.654], [1.064, 10.514, 5.514], [2.629, 2.213, 11.179], [2.558, 7.813, 1.78], [2.445, 1.198, 2.327], [3.49, 9.61, 10.581], [8.568, 8.801, 0.026], [0.39, 5.717, 2.238], [0.235, 5.008, 9.759], [9.513, 3.905, 1.952], [4.128, 0.395, 7.741]], "Si": [[8.825, 7.271, 10.787], [9.125, 7.481, 3.816], [0.893, 5.761, 6.59], [10.555, 3.658, 9.946], [5.066, 9.111, 10.745], [10.073, 5.428, 1.916], [0.185, 6.598, 9.353]], "Ta": [[4.276, 1.389, 3.004], [10.083, 9.716, 2.258], [3.621, 4.553, 8.027], [4.078, 7.912, 5.127]]}}, "run_times": ["melt and quench on the learned potential PET-MAD-S 1.6 (with VASP's single points, to correct its pressure), 6 runs (97 to 100 atoms): 7,633 to 7,757 s each on 4 vCPUs (AMD EPYC).", "r²SCAN+rVV10 relaxation in VASP, 6 runs (97 to 100 atoms): 473 to 1,576 s each on 16 vCPUs (AMD EPYC).", "r²SCAN response to a field in VASP, 4 runs (97 to 100 atoms): 1,648 to 2,662 s each on 16 vCPUs (AMD EPYC).", "r²SCAN+rVV10 force constants in VASP, 4 runs (97 to 100 atoms): 588 to 924 s each on 16 vCPUs (AMD EPYC, Intel Xeon).", "r²SCAN+rVV10 elastic constants in VASP, 6 runs (97 to 100 atoms): 1,213 to 1,475 s each on 16 vCPUs (AMD EPYC, Intel Xeon).", "HSE06 levels in VASP, 4 runs (97 to 100 atoms): 239 to 254 s each on 16 vCPUs (AMD EPYC).", "r²SCAN optical spectrum in VASP, 4 runs (97 to 100 atoms): 799 to 894 s each on 16 vCPUs (AMD EPYC)."]}